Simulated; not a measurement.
{"formula": "Ca5MgCu2", "space_group": "Immm", "property": "relaxed structure and formation energy", "method": {"name": "r²SCAN", "program": "dft", "known_error": "On alloys and other crystals with few anions or none in our tests, it missed measured formation enthalpies by 0.05 eV per atom and volumes by 1.5% on average. Its competing phases and elements may have used any of our builds. Put on one zero, their energies agreed within 0.13 meV per atom in nine of ten, but about one magnetic run in fifty ended in another state."}, "notes": ["A learned potential took the relaxation's first steps, and DFT finished it. No distortion of lower symmetry was looked for, except any that an order of spins or orbitals brings, so the crystal may be unstable against one.", "The hull is built from a list of measured and predicted phases of these elements, in the same method. Most of those were relaxed by a learned potential and then loosely by DFT, which in a few left the potential's cell as it was.", "In our tests the cohesive energies of 22 transition metals missed by 0.4 eV per atom on average, and a compound carries its elements' errors in proportion.", "The states at the Fermi level are averaged over about 0.1 eV.", "A label such as Ca1 counts that element's sites, in the structure's order.", "The formation energy is relative to fcc Ca, hcp Mg and fcc Cu.", "Our list of phases has no other structure of this formula, so none was compared."], "values": {"formation_energy_eV_per_atom": 0.024, "energy_above_hull_meV_per_atom": 112, "cohesive_energy_eV_per_atom": 2.47, "band_gap_eV": 0.0, "states_at_fermi_level_per_eV_per_atom": 0.65, "unenhanced_sommerfeld_coefficient_mJ_per_K2_per_mol_of_atoms": 1.52, "density_g_per_cm3": 2.35, "volume_Å3_per_atom": 31.08, "magnetic_order": "none", "dimensions_of_bonding": 3, "is_polar": false, "nearest_neighbours_Å": {"Ca–Cu": 2.95, "Ca–Mg": 3.64}, "neighbours": {"Ca1": "2 Cu at 3.03 Å (180° apart), 8 Ca at 3.74 Å and 2 Mg at 3.82 Å", "Ca2": "3 Cu (2 at 2.95 and 1 at 3.06 Å), 5 Ca (1 at 3.63, 2 at 3.73 and 2 at 3.74 Å) and 2 Mg at 3.64 Å", "Mg": "10 Ca (8 at 3.64 and 2 at 3.82 Å)", "Cu": "7 Ca (4 at 2.95, 1 at 3.03 and 2 at 3.06 Å)"}, "lowest_mixture_of_other_formulas": [{"formula": "Ca2Cu", "space_group": "Pnma", "share_of_atoms": 0.75, "formation_energy_eV_per_atom": -0.084, "structure_is_from": "the Materials Project"}, {"formula": "CaMg2", "space_group": "P6_3/mmc", "share_of_atoms": 0.188, "formation_energy_eV_per_atom": -0.131, "structure_is_from": "the Materials Project"}, {"formula": "Ca", "share_of_atoms": 0.062}], "energy_above_that_mixture_meV_per_atom": 112}, "structure": {"cell": {"a": 4.122, "b": 7.641, "c": 15.788}, "sites": [["Ca", "2a", 0, 0, 0], ["Ca", "8l", 0, 0.2374, 0.3484], ["Mg", "2d", 0.5, 0, 0.5], ["Cu", "4i", 0, 0, 0.192]], "relaxed_in": "r²SCAN", "before_relaxation": {"source": "a calculated one from the Alexandria database", "space_group": "Immm", "cell": {"a": 4.061, "b": 7.765, "c": 15.804}, "sites": [["Ca", "2a", 0, 0, 0], ["Ca", "8l", 0, 0.236, 0.3501], ["Mg", "2d", 0.5, 0, 0.5], ["Cu", "4i", 0, 0, 0.1941]]}}, "notes_on_the_results": {"notes": ["No moments survive from a start with parallel spins."]}, "run_times": {"relaxation_and_ground_state": ["The learned potential PET-MAD, first guess at the structure, which DFT may not use (8 atoms): 8 s on 4 vCPUs (AMD EPYC).", "r²SCAN single point, 3 runs (8 atoms): from 7 s (135 k-points, light settings) to 18 s (135 k-points, spin-polarised, light settings) on 4 vCPUs (AMD EPYC), summing to 39 s.", "r²SCAN relaxation, 2 runs (8 atoms): 9 s (384 k-points, 3 steps) and 11 s (160 k-points, 5 steps) on 16 vCPUs (AMD EPYC).", "r²SCAN single point with band energies (8 atoms, 192 k-points, bands at 171 k-points): 20 s on 16 vCPUs (Intel Xeon).", "Together these used 14 vCPU-minutes."]}}